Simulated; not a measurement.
{"formula": "Ra2ScNbO6", "space_group": "Fm-3m", "property": "spin–orbit splittings at the band edges", "method": {"name": "r²SCAN with spin–orbit coupling", "program": "dft", "known_error": "In our tests on 11 semiconductors with no atom heavier than tellurium, r²SCAN's split-off energies were typically 5% under the measured ones (in Carrier and Wei, arXiv:cond-mat/0403409), while its gaps are usually too narrow, and its spin splittings have had only one test against measurement (Sakano et al., arXiv:1205.3005)."}, "notes": ["The bands, and so the gap, were made self-consistent with spin–orbit coupling, with no atom moved.", "The crystal has an inversion, which with time reversal keeps every level twofold, so no band's spins are split.", "Coordinates of k are in the reciprocal axes of the conventional cell.", "The remaining notes are on the crystal's structure and ground state.", "Nearly all the compounds of Ra from which the hull is built are copies of like elements' compounds, so a missing competing phase is likelier than usual.", "In a wide-gap oxide of Ti, V, Nb, Ta, Mo or W, the gap in r²SCAN is typically 0 to 15% below the measured edge of absorption, by our tests."], "structure": {"cell": {"a": 8.335}, "sites": [["Ra", "8c", 0.25, 0.25, 0.25], ["Sc", "4a", 0, 0, 0], ["Nb", "4b", 0.5, 0.5, 0.5], ["O", "24e", 0.2582, 0, 0]], "relaxed_in": "r²SCAN", "starting_structure": "a guess, made by putting other elements into another crystal's structure, with its cell estimated from like compounds, by learned potentials and a fit to DFT's volumes"}, "values": {"r²SCAN_gap_without_the_coupling_eV": 3.22, "r²SCAN_gap_with_the_coupling_eV": 3.2, "valence_top_at": "near k = (0.04, 0.04, 0.04)", "conduction_bottom_at": "near k = (0.59, 0, 0)", "valence_spin_splitting_meV": 0, "valence_spin_splitting_coefficient_α_eV_Å": 0, "conduction_spin_splitting_meV": 0, "conduction_spin_splitting_coefficient_α_eV_Å": 0}, "ground_state": {"method": "r²SCAN", "program": "dft", "energy_above_hull_meV_per_atom": 0, "magnetic_order": "none"}, "notes_on_the_results": {"notes": ["Without the coupling, the valence edge at Γ is a threefold level. With it, the second pair of levels there lies under 1 meV lower than the first, and the third 20 meV lower. The closest fit to one threefold level has a split-off energy of 20 meV. That doesn't count as a value, since without the coupling another level lies only 108 meV beyond it, and may be among those pairs.", "Without the coupling, the conduction edge isn't a threefold level that lies clear of the other bands, so it gets no split-off energy."]}, "run_times": {"this_property": ["r²SCAN+SOC single point with band energies (10 atoms, 4×4×4 k-mesh, with a search for the band edges over many further k-points): 68 s on 16 vCPUs (Intel Xeon)."]}}